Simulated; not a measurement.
{"formula": "Na(C2H5O2N)(NO3)", "space_group": "Cc", "property": "effective masses", "method": {"name": "r²SCAN without spin–orbit coupling or phonons, as the bare bands' conductivity masses, averaged over each edge's carriers at 300 K", "program": "The DFT code and BoltzTraP2 26.3.1"}, "notes": ["A carrier's mass is the harmonic mean over directions.", "The distance to the next band is the least at one k-point, among the states within 0.1 eV of the edge.", "Values are capped at 50 mₑ. A heavier mass is only rough, and the interpolation's noise can make it far too light.", "Coordinates of k are in the reciprocal axes of the conventional cell.", "The remaining notes are on the crystal's structure and ground state.", "The gap in r²SCAN is typically 20 to 30% too narrow, by our tests."], "caution": "Some of these results are doubtful; see the notes after them.", "values": {"electron_mass_mₑ": 5.1, "electron_masses_by_direction_mₑ": {"along b": 3.3, "at 15° from c": 4.3, "at 15° from the normal to the bc plane": 17}, "electron_density_of_states_mass_mₑ": 6.2, "effective_density_of_conduction_states_at_300_K_per_cm3": 3.9e+20, "conduction_bottom_at": "zone-boundary point k = (1, 0, 0)", "distance_to_the_next_conduction_band_eV": 0.0, "hole_mass_mₑ": 3.9, "hole_masses_by_direction_mₑ": {"along c": 2.6, "along b": 2.7, "normal to the bc plane": "over 50"}, "hole_density_of_states_mass_mₑ": 6.6, "effective_density_of_valence_states_at_300_K_per_cm3": 4.2e+20, "valence_top_at": "Γ", "distance_to_the_next_valence_band_eV": 0.11}, "structure": {"cell": {"a": 14.257, "b": 5.23, "c": 9.041, "beta": 119.05}, "sites": [["Na", "4a", 0, 0.2454, 0], ["C", "4a", 0.2216, 0.3073, 0.7894], ["C", "4a", 0.2416, 0.4084, 0.2853], ["O", "4a", 0.0083, 0.0333, 0.277], ["O", "4a", 0.1835, 0.2959, 0.1479], ["O", "4a", 0.3158, 0.3088, 0.4169], ["O", "4a", 0.4831, 0.2378, 0.9551], ["O", "4a", 0.4901, 0.0542, 0.7456], ["N", "4a", 0.2855, 0.1978, 0.9607], ["N", "4a", 0.4938, 0.2529, 0.8253], ["H", "4a", 0.1369, 0.271, 0.7438], ["H", "4a", 0.2436, 0.2099, 0.7039], ["H", "4a", 0.2473, 0.2233, 0.0324], ["H", "4a", 0.2989, 0.0034, 0.9513], ["H", "4a", 0.3584, 0.2875, 1.0208]], "relaxed_in": "r²SCAN", "starting_structure": "a measured one from the Crystallography Open Database"}, "ground_state": {"method": "r²SCAN", "program": "dft", "energy_above_hull_meV_per_atom": 343, "magnetic_order": "none"}, "notes_on_the_results": {"notes": ["The valence band comes within 0.02 eV of its top at the zone-boundary point k = (1, 0, 0) too.", "Holes, whose edge lies at Γ: 2.60 mₑ along c, 2.66 along b and 9600 normal to the bc plane, with a harmonic mean of 3.94. Their band comes within 0.02 eV of that edge at the zone-boundary point k = (1, 0, 0), where the gap counts as direct. Their density-of-states mass, with all bands and valleys, is 6.57 mₑ. At the edge's own wavevector, the next band lies 0.29 eV lower. Among the states within 0.1 eV of the edge, that vertical distance falls to about 0.11 eV."], "on_the_method": {"known_error": "We have no test on bands as narrow as its electrons' and holes', whose masses depend strongly on the functional, and whose real carriers often hop as small polarons."}}, "run_times": {"this_property": ["r²SCAN single point with band energies, 5 runs (30 atoms, 36 k-points): from 12 s (bands at 151 k-points) to 31 s (bands at 320 k-points) on 16 vCPUs (AMD EPYC), summing to 1.7 min.", "BoltzTraP2, band interpolation and Boltzmann transport (30 atoms, 4 bands, 421 irreducible k-points): 4 s on 4 vCPUs (Intel Xeon).", "Together these used 28 vCPU-minutes."]}}